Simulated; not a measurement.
{"formula": "Sr5CaAl2O8F2", "space_group": "Fmm2", "property": "Raman spectrum", "method": {"name": "harmonic modes at Γ, from force constants, Born charges and Raman tensors by perturbation theory in r²SCAN, with Placzek's formula for a powder's areas at 532 nm and 300 K, off resonance", "program": "The DFT code, with our own scripts for the modes, their symmetries and their areas", "known_error": "In our tests on 40 insulators, half of 110 measured Raman lines were met within 1.4%, and nine in ten within 7%; the line of largest area was the one that is measured strongest in 8 of 10 crystals (whose spectra we took from memory), and no efficiency was set against a measured one."}, "notes": ["Strongest means of largest area. Widths aren't calculated, and a narrow line may stand taller.", "Only a few kinds of bond are examined in naming a mode's motion, so it may also stretch others.", "Stability away from Γ wasn't calculated.", "The remaining notes are on the crystal's structure and ground state.", "The gap in r²SCAN is typically 20 to 30% too narrow, by our tests."], "caution": "Some of these results are doubtful; see the notes after them.", "structure": {"cell": {"a": 9.514, "b": 11.077, "c": 9.41}, "sites": [["Sr", "4a", 0, 0, 0], ["Sr", "8b", 0.25, 0.25, 0.0903], ["Sr", "8d", 0.1678, 0, 0.3359], ["Ca", "4a", 0, 0, 0.6623], ["Al", "8c", 0, 0.2497, 0.3366], ["O", "8c", 0, 0.1471, 0.4831], ["O", "8c", 0, 0.1466, 0.1934], ["O", "16e", 0.1418, 0.1473, 0.8327], ["F", "8d", 0.2441, 0, 0.5872]], "relaxed_in": "r²SCAN", "starting_structure": "a calculated one from the Materials Project"}, "values": {"lines_allowed_by_symmetry": 51, "strongest_line_cm-1": 679, "strongest_line_percent_of_area": 14, "strongest_line_efficiency_1e-9_per_cm_per_sr": 7.3, "total_efficiency_1e-9_per_cm_per_sr": 52, "lines": [{"frequency_cm-1": 82, "symmetry": "A2", "area_percent_of_strongest": 2, "kinetic_energy_and_motion": "Sr 89%"}, {"frequency_cm-1": 82, "symmetry": "B1", "area_percent_of_strongest": 1, "kinetic_energy_and_motion": "Sr 81%, O 18%"}, {"frequency_cm-1": 83, "symmetry": "B2", "area_percent_of_strongest": 2, "kinetic_energy_and_motion": "Sr 93%"}, {"frequency_cm-1": 97, "symmetry": "B1", "area_percent_of_strongest": "<1", "kinetic_energy_and_motion": "Sr 88%"}, {"frequency_cm-1": 106, "symmetry": "A1", "area_percent_of_strongest": 5, "kinetic_energy_and_motion": "Sr 85%"}, {"frequency_cm-1": 115, "symmetry": "B2", "area_percent_of_strongest": 4, "kinetic_energy_and_motion": "Sr 62%, F 25%"}, {"frequency_cm-1": 122, "symmetry": "B1", "area_percent_of_strongest": 2, "kinetic_energy_and_motion": "Sr 40%, O 31%, Ca 28%"}, {"frequency_cm-1": 123, "symmetry": "A2", "area_percent_of_strongest": 6, "kinetic_energy_and_motion": "Sr 70%, O 18%"}, {"frequency_cm-1": 135, "symmetry": "B2", "area_percent_of_strongest": 6, "kinetic_energy_and_motion": "Sr 71%"}, {"frequency_cm-1": 135, "symmetry": "A2", "area_percent_of_strongest": 2, "kinetic_energy_and_motion": "O 76%; turns AlO₄ groups"}, {"frequency_cm-1": 145, "symmetry": "B1", "area_percent_of_strongest": 7, "kinetic_energy_and_motion": "Sr 66%, O 32%"}, {"frequency_cm-1": 148, "symmetry": "A2", "area_percent_of_strongest": "<1", "kinetic_energy_and_motion": "F 73%, O 26%"}, {"frequency_cm-1": 156, "symmetry": "B2", "area_percent_of_strongest": 14, "kinetic_energy_and_motion": "Ca 55%, Sr 25%"}, {"frequency_cm-1": 172, "symmetry": "A1", "area_percent_of_strongest": 3, "kinetic_energy_and_motion": "Sr 61%, O 22%"}, {"frequency_cm-1": 178, "symmetry": "B2", "area_percent_of_strongest": 30, "kinetic_energy_and_motion": "O 57%, Sr 35%"}, {"frequency_cm-1": 182, "symmetry": "A1", "area_percent_of_strongest": 3, "kinetic_energy_and_motion": "Sr 61%, O 27%"}, {"frequency_cm-1": 188, "symmetry": "A1", "area_percent_of_strongest": "<1", "kinetic_energy_and_motion": "Sr 81%"}, {"frequency_cm-1": 188, "symmetry": "B1", "area_percent_of_strongest": "<1", "kinetic_energy_and_motion": "Sr 58%, O 35%"}, {"frequency_cm-1": 194, "symmetry": "B1", "area_percent_of_strongest": "<1", "kinetic_energy_and_motion": "O 47%, Sr 33%"}, {"frequency_cm-1": 200, "symmetry": "A2", "area_percent_of_strongest": 37, "kinetic_energy_and_motion": "O 75%, Sr 20%"}, {"frequency_cm-1": 200, "symmetry": "B1", "area_percent_of_strongest": 1, "kinetic_energy_and_motion": "O 45%, Sr 34%, Ca 20%"}, {"frequency_cm-1": 207, "symmetry": "B2", "area_percent_of_strongest": "<1", "kinetic_energy_and_motion": "F 59%"}, {"frequency_cm-1": 217, "symmetry": "A1", "area_percent_of_strongest": 1, "kinetic_energy_and_motion": "O 77%; turns AlO₄ groups"}, {"frequency_cm-1": 234, "symmetry": "A2", "area_percent_of_strongest": 27, "kinetic_energy_and_motion": "O 80%, Al 15%; turns AlO₄ groups"}, {"frequency_cm-1": 239, "symmetry": "B2", "area_percent_of_strongest": 2, "kinetic_energy_and_motion": "O 53%, Sr 32%"}, {"frequency_cm-1": 240, "symmetry": "A1", "area_percent_of_strongest": 1, "kinetic_energy_and_motion": "Ca 60%, O 21%"}, {"frequency_cm-1": 254, "symmetry": "B1", "area_percent_of_strongest": 19, "kinetic_energy_and_motion": "O 96%; bends AlO₄ groups"}, {"frequency_cm-1": 258, "symmetry": "B2", "area_percent_of_strongest": 21, "kinetic_energy_and_motion": "O 83%; turns AlO₄ groups"}, {"frequency_cm-1": 273, "symmetry": "B1", "area_percent_of_strongest": "<1", "kinetic_energy_and_motion": "F 39%, Ca 27%, O 18%"}, {"frequency_cm-1": 274, "symmetry": "A1", "area_percent_of_strongest": 5, "kinetic_energy_and_motion": "F 87%"}, {"frequency_cm-1": 280, "symmetry": "B1", "area_percent_of_strongest": "<1", "kinetic_energy_and_motion": "F 42%, O 26%, Sr 17%"}, {"frequency_cm-1": 299, "symmetry": "A1", "area_percent_of_strongest": 79, "kinetic_energy_and_motion": "O 63%, Al 18%, Sr 15%; shifts AlO₄ groups"}, {"frequency_cm-1": 318, "symmetry": "B2", "area_percent_of_strongest": 1, "kinetic_energy_and_motion": "O 98%; bends AlO₄ groups"}, {"frequency_cm-1": 333, "symmetry": "B1", "area_percent_of_strongest": "<1", "kinetic_energy_and_motion": "F 87%"}, {"frequency_cm-1": 334, "symmetry": "A1", "area_percent_of_strongest": "<1", "kinetic_energy_and_motion": "F 86%"}, {"frequency_cm-1": 357, "symmetry": "A2", "area_percent_of_strongest": "<1", "kinetic_energy_and_motion": "O 86%; bends AlO₄ groups"}, {"frequency_cm-1": 421, "symmetry": "A1", "area_percent_of_strongest": 14, "kinetic_energy_and_motion": "O 78%, Al 18%; bends AlO₄ groups"}, {"frequency_cm-1": 434, "symmetry": "A1", "area_percent_of_strongest": 9, "kinetic_energy_and_motion": "O 75%, Al 22%; bends AlO₄ groups"}, {"frequency_cm-1": 435, "symmetry": "A2", "area_percent_of_strongest": 30, "kinetic_energy_and_motion": "O 71%, Al 23%; bends AlO₄ groups"}, {"frequency_cm-1": 438, "symmetry": "B1", "area_percent_of_strongest": 2, "kinetic_energy_and_motion": "O 53%, Al 38%; bends AlO₄ groups"}, {"frequency_cm-1": 439, "symmetry": "B2", "area_percent_of_strongest": 24, "kinetic_energy_and_motion": "O 75%, Al 17%; bends AlO₄ groups"}, {"frequency_cm-1": 455, "symmetry": "B2", "area_percent_of_strongest": 1, "kinetic_energy_and_motion": "O 60%, Al 34%; bends AlO₄ groups"}, {"frequency_cm-1": 500, "symmetry": "A1", "area_percent_of_strongest": 17, "kinetic_energy_and_motion": "O 67%, Al 28%; bends AlO₄ groups"}, {"frequency_cm-1": 675, "symmetry": "B2", "area_percent_of_strongest": 39, "kinetic_energy_and_motion": "O 67%, Al 33%; stretches Al–O antisymmetrically"}, {"frequency_cm-1": 679, "symmetry": "A1", "area_percent_of_strongest": 100, "kinetic_energy_and_motion": "O 81%, Al 18%; stretches Al–O"}, {"frequency_cm-1": 709, "symmetry": "B2", "area_percent_of_strongest": 13, "kinetic_energy_and_motion": "O 87%; stretches Al–O"}, {"frequency_cm-1": 713, "symmetry": "A1", "area_percent_of_strongest": 77, "kinetic_energy_and_motion": "O 83%, Al 16%; stretches Al–O"}, {"frequency_cm-1": 713, "symmetry": "A2", "area_percent_of_strongest": 34, "kinetic_energy_and_motion": "O 57%, Al 43%; stretches Al–O antisymmetrically"}, {"frequency_cm-1": 724, "symmetry": "B1", "area_percent_of_strongest": 11, "kinetic_energy_and_motion": "O 65%, Al 34%; stretches Al–O antisymmetrically"}, {"frequency_cm-1": 756, "symmetry": "B2", "area_percent_of_strongest": 5, "kinetic_energy_and_motion": "O 55%, Al 45%; stretches Al–O antisymmetrically"}, {"frequency_cm-1": 757, "symmetry": "A1", "area_percent_of_strongest": 53, "kinetic_energy_and_motion": "O 60%, Al 40%; stretches Al–O antisymmetrically"}], "optical_modes_by_where_symmetry_allows_them": {"Raman": "9A2", "Raman and infrared": "15A1 + 13B1 + 14B2"}, "mean_electronic_permittivity": 3.2}, "ground_state": {"method": "r²SCAN", "program": "dft", "energy_above_hull_meV_per_atom": 9, "magnetic_order": "none"}, "notes_on_the_results": {"notes": ["The line at 299 cm⁻¹ is 79% as strong as the strongest, so the calculation's error could make them change places.", "In the vibration at 679 cm⁻¹, with the largest move of an atom taken as 0.1 Å, the first-order changes of length include −0.01 to +0.14 Å for Al–O (1.77 to 1.79 Å long), −0.10 to 0.00 Å for Ca–O (2.35 to 2.66 Å long, and changing most at 2.35) and −0.03 to 0.00 Å for Sr–O (2.44 to 2.87 Å long, and changing most at 2.44).", "For the three strongest lines, the sites with at least 15% of the kinetic energy are: O1 (68%) and Al (18%) in the A1 line at 679 cm⁻¹; O3 (35%), O2 (18%) and Al (18%) in the A1 line at 299 cm⁻¹; O2 (54%), O3 (29%) and Al (16%) in the A1 line at 713 cm⁻¹. An element's sites are numbered in the structure's order.", "Polar modes are given at their transverse frequencies, with only the Raman area that is scattered within about 15 cm⁻¹ of those. Their longitudinal and oblique waves scatter at other frequencies, up to 832 cm⁻¹, and are left out of the lines, the total and the shares."]}, "run_times": {"this_property": ["r²SCAN DFPT Γ-point phonons, permittivity and Born charges with their ground state (18 atoms, 36 k-points, further k-points of its own for the field's response): 35 s on 16 vCPUs (AMD EPYC).", "r²SCAN DFPT Raman tensors and χ⁽²⁾ with their ground state (18 atoms, 3×3×3 k-mesh, further k-points of its own for the field's response): 41 s on 16 vCPUs (AMD EPYC).", "Together these used 20 vCPU-minutes."]}}